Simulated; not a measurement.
{"step": "Rh(acac)(CO)2* → Rh(CO)2* + acac*", "covered_by": "B*, 20 in the cell, or 11.2 a nm²", "abbreviations": {"acac": "acetylacetonate, C5H7O2"}, "face": "Rh(211)", "about": "Part of a network of reactions for the thermal atomic layer deposition of Rh on itself. The slab was cut from the crystal at rev-vdW-DF2's lattice (a = 3.811 Å), and is 8.4 Å thick, with its lowest 50% of atoms held. It has (111) terraces three atoms wide, between (100) steps. In rev-vdW-DF2's tests of this slab with Cl, CO and an adatom, a finer k-mesh than the energies' moved an energy of adsorption by up to 0.02 eV (1.3%), a wider cell (where the site was the same) by 0.006 eV (0.4%), and more held layers by 0.03 eV (1.7%), where the percentages are of those energies' mean size. The clean slab has no moment in rev-vdW-DF2, but r²SCAN+rVV10 has a magnetic state that is 2 meV an atom lower, which isn't used.", "method": "Plane-wave PAW DFT in our DFT code. rev-vdW-DF2 made the structures and vibrations, from starts that learned potentials proposed, and r²SCAN+rVV10, optB88-vdW and RPBE are single points on those structures. optB88-vdW is close kin to rev-vdW-DF2, so their agreement shows little. RPBE has no dispersion, so it binds large fragments too weakly, to the slab and to each other. A star marks what is adsorbed. Energies are electronic, with no zero-point energy unless they say so. PET-MAD ran with D3 dispersion. The slab is Rh120, with its lowest 60 atoms held, in a cell of 1.78 nm² by 27.5 Å, with a dipole correction. Its k-mesh is 2×2 shifted for structures and 2×2 shifted for energies, which are extrapolated from a Gaussian smearing of 0.2 eV. Each energy had a search for lower electronic states. rev-vdW-DF2's also tested for a magnet, and the other methods have spin only where it found one. In a bond or a structure the slab's atoms are marked (s) and the layer's (l), and z is from the slab's highest atom under the layer alone. Atoms count as bonded within 1.22 times the sum of their covalent radii plus 0.1 Å, and hollows of different stacking aren't told apart. Wavenumbers are with the slab held still, so by the reduced mass the stretch of a bond to one of its atoms is too low, by up to about half where that atom is much the lighter. The layer is held still too, so the stretch of a heavy atom's bond to one of its light atoms can be several times too low. The layer serves as the surface. Its atoms stay near their places in the lowest arrangement found in which all touch the slab, and none of the slab's moves by over about 1.8 Å. Each energy is taken against that layer alone. Whatever the equation names is added to the whole layer. Whether such a layer would form, or last at a process's temperature, isn't tested here. Each reactant and product is at its lowest found, in a cell of its own with the whole layer.", "the_layer_alone_in_rev-vdW-DF2": {"copies_by_their_bonds": {"B to 5 Rh": 11, "B to 6 Rh": 6, "B to 7 Rh": 2, "B to 3 Rh": 1}, "contacts_of_bonding_length_between_copies": {"B–B": 2}, "copies_under_a_slab_atom": 9, "it_rebuilds_the_face": "It moves atoms of the slab by up to about 1.6 Å."}, "search": "The learned potential PET-MAD began 32 scans, and refined the lowest. DFT tried 3 of its lowest paths, and a lower one may exist. Moves between sites are taken to be faster than the step.", "known_errors": ["Against 15 barriers of small molecules on Ru, Rh, Ir and NiAl, derived from measurements (three are those of functionals that match molecular beams, one of them RPBE), the mean absolute error was 0.41 eV (46% of the mean size) in rev-vdW-DF2, 0.50 (55%) in r²SCAN+rVV10, 0.35 (39%) in optB88-vdW and 0.16 (18%) in RPBE. On average rev-vdW-DF2 put the 7 from the gas 0.56 eV (77%) too low, the 5 splittings on the surface 0.29 eV (31%) too low and the 3 recombinations 0.28 eV (22%) too high. In rev-vdW-DF2, 29 differences between them of over 0.2 eV (0.87 on average) were 58% off, and 86% had the right sign. So rev-vdW-DF2 missed our pass mark (0.2 eV and 25%, with differences under 50% off and 85% right in sign). RPBE met it. Trends between faces are barely tested. No measured case had a halogen, a precursor or a large ligand, or was on Mo or a silicide.", "In all 26 whole reactions that were checked against tabulated enthalpies (of metal halides, carbonyls and RuO₄), all four methods put the way from the gaseous precursor to the film too far uphill, by a mean 1.6 to 1.9 eV a molecule (47% to 57% of the mean size). Their spread doesn't show this error, and how it's shared among the steps is unknown.", "That check is of clean faces. Among spectators only two values were checked, water's binding among O on Ru and CO's barrier to burning among O on Rh (with 0.44 of a layer, against the measured 0.5), and the mean absolute error was 0.18 eV (20% of the mean size) in rev-vdW-DF2, 0.33 (37%) in r²SCAN+rVV10, 0.18 (21%) in optB88-vdW and 0.27 (30%) in RPBE. These are too few for a pass.", "A lower arrangement may exist. A fragment that is no step's reactant has seldom had such a start.", "Of 161 random states and tops on covered faces, a search twice as long from another seed found one lower by over 0.1 eV for 29 (18%), by 1.12 eV at most, and only a higher one for 25. It found one for 1 of the 2 that had none.", "In 14 random cases with no spin in the narrower cells, VASP's r²SCAN+rVV10 gave the saddles' heights over their two ends within 0.008 eV of this program's on average (1.0% of their mean size), and 0.04 eV at worst."], "outcome": "On the lowest proposed path DFT found no saddle, and its products relaxed straight back to the reactants. The path may rise further, so the barrier is a lower bound for it. The top is no stationary point: DFT relaxed it with its reacting coordinates held where PET-MAD's path was highest, and with springs on any other bond within the adsorbate that was about to part.", "top_above_the_reactants_eV": {"covered": {"r²SCAN+rVV10": 0.76, "optB88-vdW": 0.88, "RPBE": 0.97}, "clean": {"rev-vdW-DF2": 0.33, "r²SCAN+rVV10": 0.34, "optB88-vdW": 0.36, "RPBE": 0.39}}, "top_above_the_free_molecule_eV": {"covered": {"r²SCAN+rVV10": -3.1, "optB88-vdW": -2.48, "RPBE": -0.21, "signs": "agree"}, "clean": {"rev-vdW-DF2": -3.79, "r²SCAN+rVV10": -4.43, "optB88-vdW": -3.72, "RPBE": -1.3}}, "rates": {"about": "By transition-state theory, at kT/h over the highest in free energy of the top and the two sides, with no tunnelling, diffusion or count of equivalent paths. Where two fragments meet, a constant is per site, and is to be multiplied by both coverages. The adsorbate's atoms vibrate harmonically on a rigid slab, with imaginary modes and those under 50 cm⁻¹ raised to that, which understates the entropy of what is loosely bound. They leave out the layer's own vibrations and the entropy of its arrangements. The products apart have no energy here, so no rise to them is counted.", "°C": [200, 300, 400], "forward": {"rev-vdW-DF2_zero_point_change_to_the_top_eV": -0.08, "rev-vdW-DF2_prefactor_over_the_top_at_300_°C_per_s": "9.8e+12", "log10_rate_constant_per_s": {"rev-vdW-DF2": [5.1, 6.5, 7.5], "r²SCAN+rVV10": [5.7, 7.0, 7.9], "optB88-vdW": [4.4, 5.9, 7.0], "RPBE": [3.4, 5.1, 6.3], "range": [2.3, 1.9, 1.6], "range_without_RPBE": [1.3, 1.1, 0.9]}}, "from_the_gas": {"about": "Of an ideal gas that is trapped at every collision, and then either leaves or takes this step, on 15 sites a nm².", "collisions_per_site_and_s_at_10_Pa": [5000.0, 4600.0, 4200.0], "log10_chance_per_collision": {"rev-vdW-DF2": [0.0, 0.0, 0.0], "r²SCAN+rVV10": [0.0, 0.0, 0.0], "optB88-vdW": [0.0, 0.0, 0.0], "RPBE": [-3.6, -4.0, -4.3], "range": [3.6, 4.0, 4.3], "range_without_RPBE": [0.0, 0.0, 0.0]}}}, "in_rev-vdW-DF2": {"apart": {"Rh(acac)(CO)2*": "Rh to 1 B and 2 Rh; C to 1 Rh (×3)"}, "along_the_path": {"before": {"eV_against_the_top_on_the_structures_mesh": -0.47, "parting_Rh1–O7_Å": 2.06, "bonded": "Rh to 1 B and 3 Rh; C to 1 Rh (×5); O to 1 Rh"}, "top": {"eV_against_the_top_on_the_structures_mesh": 0.0, "parting_Rh1–O7_Å": 2.61, "bonded": "Rh to 1 B and 3 Rh; O to 1 Rh (×2); C to 1 Rh (×4)"}}, "at_the_top": {"bonds_to_the_slab_Å": {"Rh1–B(l)": [2.08], "Rh1–Rh(s)": [2.68, 2.71, 2.89], "O7–Rh(s)": [2.24], "C8–Rh(s)": [2.25], "C10–Rh(s)": [2.46], "O15–Rh(s)": [2.11], "C16–Rh(s)": [1.98], "C18–Rh(s)": [1.97]}, "own_bonds_Å": {"C2–C6": 1.51, "C6–O7": 1.28, "C6–C8": 1.46, "C8–C10": 1.45, "C10–C11": 1.51, "C10–O15": 1.3, "Rh1–C16": 2.02, "C16–O17": 1.18, "Rh1–C18": 2.03, "C18–O19": 1.18}, "bader_charge_e": -0.75, "bader_charges_e": {"Rh1": 0.31, "C2": 0.0, "C6": 0.79, "O7": -1.13, "C8": -0.13, "C10": 0.72, "C11": -0.01, "O15": -1.08, "C16": 0.85, "O17": -1.08, "C18": 0.85, "O19": -1.08}, "work_function_eV": {"the_layer_alone": 5.22, "with_it": 4.9}, "wavenumbers_cm-1": "11i 48 49 65 68 83 88 100 136 140 179 186 194 200 202 235 249 283 363 370 377 380 381 406 422 459 462 497 567 602 841 877 889 953 971 981 984 1145 1178 1294 1335 1341 1376 1381 1405 1420 1421 1442 1817 1844 2752 2926 2941 2998 3035 3041 3058"}}, "notes": ["Rh(acac)(CO)2* is bound differently on the clean face (Rh to 5 Rh; C to 1 Rh (×4); O to 1 Rh), so the two faces' values are of unlike states."], "doubts": ["Some of these results are doubtful; see the notes after them."], "notes_on_the_results": {"doubts": ["Rh(acac)(CO)2* moves an atom of the slab or the layer by 0.94 Å, so it doesn't simply lie on the face as that was cut.", "In rev-vdW-DF2 1 of 4 starts of Rh(acac)(CO)2* on the clean face didn't stay as they were. The lowest of those became Rh(CO)2* + acac*, 0.12 eV above the given state, which may be short-lived."]}, "run_times": ["a search for a fragment's layers with the learned potential PET-MAD (162 atoms): 10,032 s on 16 vCPUs (AMD EPYC).", "anneals by molecular dynamics, and relaxations with a learned potential, and not DFT (140 atoms): 76 s on one shared H100.", "relaxations with a learned potential, and not DFT (140 atoms): 1 s on one shared H100.", "rev-vdW-DF2 relaxation of a slab in our DFT code, 4 runs (140 atoms): 194 to 329 s each on 16 vCPUs (AMD EPYC).", "rev-vdW-DF2 single point on a slab in our DFT code, with a search for lower electronic states, 4 runs (140 to 159 atoms): 91 to 1,140 s each on 16 vCPUs (AMD EPYC, Intel Xeon).", "a search for a fragment's poses with the learned potential PET-MAD (159 atoms): 4,539 s on 16 vCPUs (Intel Xeon).", "a search for a step's saddles with the learned potential PET-MAD (159 atoms): 4,886 s on 16 vCPUs (AMD EPYC).", "rev-vdW-DF2 search for a saddle and its ends in our DFT code, with the learned potential PET-MAD choosing the steps (159 atoms): 5,808 s on 16 vCPUs (AMD EPYC).", "r²SCAN+rVV10 single point on a slab in our DFT code, with a search for lower electronic states, 2 runs (140 to 159 atoms): 618 to 996 s each on 16 vCPUs (Intel Xeon).", "optB88-vdW single point on a slab in our DFT code, with a search for lower electronic states, 2 runs (140 to 159 atoms): 130 to 731 s each on 16 vCPUs (AMD EPYC, Intel Xeon).", "RPBE single point on a slab in our DFT code, with a search for lower electronic states, 2 runs (140 to 159 atoms): 81 to 96 s each on 16 vCPUs (AMD EPYC).", "rev-vdW-DF2 force constants of an adsorbate by finite differences in our DFT code, 4 runs (159 atoms): 1,702 to 4,471 s each on 16 vCPUs (AMD EPYC, Intel Xeon)."]}